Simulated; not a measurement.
{"formula": "PuPd2Si2", "space_group": "I4/mmm", "property": "surface energy and work function", "of": {"face": "(1 0 1)", "termination": "half a plane of Pu, with Pd at 0.95 Å beneath it as cut"}, "method": {"name": "r²SCAN on a slab", "program": "dft", "known_error": "In our r²SCAN tests on four faces of Fe and Ni, work functions were 0.25 to 1.0 eV too low, and Fe's mean surface energy matched measurement; other magnets' are untested."}, "notes": ["The slab was started in the crystal's magnetic order, and no other was tried at the face.", "Its f electrons can settle in other orbitals than the crystal's, which isn't checked directly. In our tests that moved a metal's surface energy by about 0.1 J/m², and made an oxide's far too high.", "The surface stress is rough: in our test on one face of a metal, it went from 0.8 to 1.9 N/m with the mesh and the thickness.", "The moments are sizes, for each element's outermost atoms, however deep those lie. Each is within a sphere whose radius is about 0.4 of its atom's shortest bond, so a change in that bond at the face changes the value by that alone.", "The cut leaves half of one plane on each side, and a face that ends in a whole plane can have very different values.", "The cut breaks 17.8 Pu–Pd (3.23 to 3.29 Å), 17.8 Pu–Si (3.15 Å), 8.9 Pd–Pd (2.92 Å) and 8.9 Pd–Si (2.46 Å) bonds per nm², for the two new faces together.", "The slab is bare and stoichiometric. A learned potential (PET-OMat) chose its cut and starting positions, from which r²SCAN relaxed it. A reconstruction may have been missed, and no other thickness was tried.", "The values leave out spin–orbit coupling.", "The remaining notes are on the crystal's structure and ground state.", "A partly filled 5f shell has several states in r²SCAN, and a calculation can end in one that is up to 0.1 eV per atom above the lowest, with another gap and another ranking of the magnetic orders. In our tests, r²SCAN's volumes for metals with moments on plutonium ran from 6% too small to 10% too large.", "The ground state's moments on plutonium are the spins alone, without the orbital moments that spin–orbit coupling brings. The real moments on plutonium, and their order, may be quite different, and in many such metals they vanish.", "DFT can miss strong correlation in the 5f bands of plutonium, so the real states at the Fermi level may be quite different.", "r²SCAN can give a metal moments that are too large, or that the real one lacks, and can choose the wrong order."], "caution": "Some of these results are doubtful; see the notes after them.", "structure": {"cell": {"a": 4.138, "c": 10.077}, "sites": [["Pu", "2a", 0, 0, 0], ["Pd", "4d", 0, 0.5, 0.25], ["Si", "4e", 0, 0, 0.3843]], "relaxed_in": "r²SCAN", "starting_structure": "a calculated one from the Materials Project", "slab": {"atoms": 40, "thickness_A": 15.4, "surface_cell": {"a": 5.82, "b": 8.25, "gamma": 69.3}}}, "values": {"surface_energy_J_per_m2": 1.57, "work_function_eV": 2.82, "tensile_surface_stress_averaged_over_directions_N_per_m": 0.5, "outer_atoms_move_out_from_slab_middle_A": {"Pu": -0.21}, "moment_within_spheres_of_topmost_atoms_μB": {"Pu": 5.19}, "their_moment_within_spheres_in_the_crystal_μB": {"Pu": 4.9}}, "ground_state": {"method": "r²SCAN", "program": "dft", "energy_above_hull_meV_per_atom": 0, "magnetic_order": "antiferromagnetic"}, "notes_on_the_results": {"notes": ["The final run, on a finer mesh than the relaxation's, leaves forces of up to 0.14 eV/Å, so the moves are rough.", "Another cut of this face, which the learned potential puts about as low or lower, wasn't calculated to the end or failed a check.", "The remaining notes are on the crystal's structure and ground state.", "In its magnetic order, a distortion strains the crystal by up to 0.3% and shifts atoms by up to 0.03 Å, which is averaged out in the structure that is given.", "Spin–orbit coupling takes the ground state's density of states at the Fermi level from 0.85 to 0.67 per eV per atom. So large a change may come from a sharp peak, and is then unreliable."]}, "run_times": {"this_property": ["The learned potential PET-OMat, first guess at the structure, which DFT may not use (10 atoms): 10 s on 4 vCPUs (AMD EPYC).", "The learned potential PET-OMat, screening and relaxations of candidate slabs, 4 runs (at most 96 atoms): from 36 s (1 face) to 1.9 min (12 faces) on 16 vCPUs, summing to 4.2 min.", "r²SCAN relaxation in a fixed cell, with its SCF unconverged, 6 runs (spin-polarised, cell with vacuum): from 9.3 min (20 atoms, 45 k-points) to 2.3 h (60 atoms, 25 k-points) on 16 vCPUs (AMD EPYC), summing to 6.7 h.", "r²SCAN relaxation in a fixed cell, with its SCF unconverged (60 atoms, 27 k-points, spin-polarised, cell with vacuum): 55 min on 32 vCPUs (Intel Xeon).", "r²SCAN relaxation in a fixed cell, 2 runs (spin-polarised, cell with vacuum): 40 min (20 atoms, 45 k-points, 5 steps) and 2.0 h (40 atoms, 35 k-points, 4 steps) on 32 vCPUs.", "r²SCAN relaxation in a fixed cell, 2 runs (spin-polarised, cell with vacuum, 4 steps): 15 min (20 atoms, 81 k-points) and 31 min (30 atoms, 45 k-points) on 16 vCPUs (AMD EPYC).", "r²SCAN single point, with its SCF unconverged, 4 runs (spin-polarised, cell with vacuum): from 15 min (20 atoms, 196 k-points) to 40 min (40 atoms, 70 k-points) on 16 vCPUs, summing to 98 min.", "r²SCAN single point, 5 runs (spin-polarised): from 9.8 min (10 atoms, 1,764 k-points) to 73 min (30 atoms, 98 k-points, cell with vacuum) on 32 vCPUs, summing to 2.7 h.", "r²SCAN single point, 3 runs (spin-polarised): from 3.7 min (10 atoms, 1,274 k-points) to 11 min (20 atoms, 630 k-points) on 16 vCPUs (AMD EPYC), summing to 23 min.", "r²SCAN relaxation in a fixed cell, out of memory (60 atoms, 25 k-points, spin-polarised, cell with vacuum): 6 s on 32 vCPUs (AMD EPYC).", "Together these used 353 vCPU-hours.", "These runs were for 6 cuts of its faces together."]}}